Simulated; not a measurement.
{"formula": "Sr6Bi2SbN", "space_group": "P2_1/c", "property": "orbital make-up of the electronic states", "method": {"name": "r²SCAN+rVV10, with Löwdin's projections of the states", "program": "our DFT code", "known_error": "In our tests on 61 crystals, our DFT code and VASP agreed within 0.05 eV on a centre and 1 point on a share nine times in ten, but another choice of orbitals often changes a share by 10 to 60% of itself, and typically moves a centre by 0.1 eV, or by 0.3 for an early metal's d and 0.7 for a metal's p."}, "notes": ["Our DFT code projects the states on free atoms' orbitals, made orthogonal by Löwdin's method, and our own script averages over energy, so counts and shares are approximate.", "A shell's centre is the mean energy of the middle 80% of its filled states, over all its element's atoms, and its marks are the means around their 10% and 90% points. Its count includes its share of the bonds, so a formally empty shell has one too.", "What a shell has below the lowest energy that is counted, as in the 2s bands of N, O and F, is left out, so its count can be short.", "Energies are from the valence-band top, and states are counted down to −12 eV, or −17 for Bi 6s and Sb 5s. A shell may have gaps between its marks, so its centre is a mean and needn't be a level. Weight in a distant band can pull a mark far out, and the centre too.", "The shares of the highest filled and the lowest empty state are means over any states that are degenerate with them. Those within 0.3 eV can differ, since a flatter band nearby can outweigh that state.", "The empty d shell of Sr is projected on for the shares, and not for the counts.", "The d shell of Sr is wide enough to take in part of the neighbours' states, so its weight in the filled states can be too high.", "These states are calculated without spin–orbit coupling, which would split Bi 6p and Sb 5p.", "The remaining notes are on the crystal's structure and ground state.", "Without spin–orbit coupling, the gap in r²SCAN+rVV10 of a compound of Pb, Bi or Po can be far wider than the real one, as it is in PbTe and Bi₂Te₃.", "With spin–orbit coupling a gap in r²SCAN+rVV10 is usually too narrow, so it needn't be nearer the real one than the gap without."], "caution": "Some of these results are doubtful; see the notes after them.", "values": {"filled_shells": {"Bi 6s": {"electrons_per_atom": 1.8, "centre_eV": -9.73, "lower_mark_eV": -9.8, "upper_mark_eV": -9.6}, "Bi 6p": {"electrons_per_atom": 4.9, "centre_eV": -1.17, "lower_mark_eV": -2.1, "upper_mark_eV": -0.4}, "Sb 5s": {"electrons_per_atom": 1.8, "centre_eV": -7.89, "lower_mark_eV": -7.9, "upper_mark_eV": -7.1}, "Sb 5p": {"electrons_per_atom": 5.0, "centre_eV": -0.88, "lower_mark_eV": -2.1, "upper_mark_eV": -0.2}, "N 2p": {"electrons_per_atom": 4.9, "centre_eV": -1.33, "lower_mark_eV": -2.1, "upper_mark_eV": -0.8}}, "shares_within_0.3_eV_of_the_valence_band_top_percent": {"Sb 5p": 38, "Bi 6p": 28, "Sr 4d": 25, "N 2p": 6, "the rest": 4}, "shares_within_0.3_eV_of_the_conduction_band_bottom_percent": {"Sr 4d": 22, "Bi 6s": 15, "Bi 6p": 6, "Sb 5s": 4, "Sb 5p": 2, "N 2p": 1, "the rest": 51}, "shares_of_the_highest_filled_state_percent": {"Sb 5p": 36, "Bi 6p": 28, "Sr 4d": 24, "N 2p": 9, "the rest": 3}, "shares_of_the_lowest_empty_state_percent": {"Bi 6s": 19, "Sr 4d": 13, "Sb 5s": 5, "Bi 6p": 3, "the rest": 61}}, "structure": {"cell": {"a": 7.754, "b": 8.151, "c": 13.561, "beta": 124.93}, "sites": [["Sr", "4e", 0.1713, 0.1754, 0.4526], ["Sr", "4e", 0.2774, 0.72, 0.4482], ["Sr", "4e", 0.3699, 0.0356, 0.2742], ["Bi", "4e", 0.2321, 0.0634, 0.7497], ["Sb", "2a", 0, 0, 0], ["N", "2d", 0.5, 0, 0.5]], "relaxed_in": "r²SCAN+rVV10", "starting_structure": "a calculated one from the Alexandria database"}, "ground_state": {"method": "r²SCAN+rVV10", "program": "our DFT code", "energy_above_hull_meV_per_atom": 116, "magnetic_order": "none"}, "notes_on_the_results": {"notes": ["At the conduction-band bottom the band is so light that few k-points lie near it, so the shares within 0.3 eV of it may be off by 10 points.", "The rest of the states lies in shells that aren't named, such as most elements' outer s, or in no orbital, as between the atoms. At the conduction-band bottom it is so large that the named shells are a poor description. Most metals' empty p shells aren't projected on, so their neighbours' counts and shares take in part of that weight."]}, "run_times": {"this_property": ["Our DFT code, r²SCAN+rVV10 single point with density of states, 2 runs (20 atoms, 48 k-points, 245-point k-mesh for the density of states): 82 to 84 s each on 16 vCPUs (AMD EPYC).", "Of these, the runs added for the analysis of the shells (methods run: r²SCAN+rVV10) used 22 vCPU-minutes.", "Of these, the runs added for the analysis of the band edges (methods run: r²SCAN+rVV10) used 22 vCPU-minutes.", "A calculation may also rest on runs that weren't added for it."]}}